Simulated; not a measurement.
{"formula": "Y4RuAg3", "space_group": "P4/mmm", "property": "optical response and colour of a metal", "method": {"name": "r²SCAN", "program": "dft", "known_error": "In our tests on 21 metals, its reflectance near 633 nm missed the measured one by 4 percentage points in the median, but by 19 to 28 in copper, TiN and AuAl₂, and in an earlier test by 38 in VN."}, "notes": ["The spectrum is that of independent particles, without local fields or spin–orbit coupling. The free electrons' damping isn't calculated, but taken as 0.1 eV. The transitions between bands are smeared by 0.1 eV, and their lifetimes, which would smooth peaks and dips, are left out.", "A reflectance is a flat surface's at normal incidence, and the colour is that of its mirror reflection in daylight. They and ε are means over polarisations. The film is free-standing and has that mean ε, and the sunlight is AM1.5G. The sphere is far smaller than the wavelength, and a value for a range is a mean over photon energy.", "r²SCAN puts the filled d bands of Ag too high, so any transitions from them begin too low, in a true metal by some tenths of an eV.", "The lowest plasmon is taken as the first energy at which ε₁ rises through zero with an ε₂ under 2, or under 5 if that zero is sharp. The strongest peak of energy loss can lie far higher. Over 8 eV ε₁ often grazes zero, so the plasmon can be many eV wide, and another zero could have counted. Its energy hasn't been tested against measurement."], "structure": {"cell": {"a": 3.521, "c": 14.636}, "sites": [["Y", "2g", 0, 0, 0.1115], ["Y", "2g", 0, 0, 0.3716], ["Ru", "1c", 0.5, 0.5, 0], ["Ag", "1d", 0.5, 0.5, 0.5], ["Ag", "2h", 0.5, 0.5, 0.2444]], "relaxed_in": "r²SCAN", "starting_structure": "a calculated one from the Alexandria database"}, "values": {"unscreened_plasma_energy_of_free_electrons_eV": 4.65, "least_unscreened_plasma_energy_over_polarisations_eV": 4.47, "polarisation_of_plasmon_and_onset": "along c", "lowest_plasmon_eV": 11.51, "interband_onset_eV": null, "reflectance_percent": {"450 nm": 36, "550 nm": 50, "633 nm": 51, "650 nm": 50}, "permittivity_at_633_nm": {"ε1": -2.6, "ε2": 12}, "interband_ε2": {"0.5 eV": 58, "0.75 eV": 34, "1 eV": 22, "1.25 eV": 15, "1.5 eV": 12, "2 eV": 12, "3 eV": 7.5, "5 eV": 7.0}, "plasmonic_quality_−ε1/ε2_at_633_nm": 0.22, "colour_CIELAB": {"L*": 75, "a*": -2, "b*": 14, "C*": 14}, "sunlight_absorbed_by_an_opaque_piece_percent": 41, "daylight_through_a_10_nm_film_percent": 40, "width_of_hyperbolic_range_eV": 0.0, "absorption_of_a_small_sphere_in_water_um2_per_um3": {"400 to 700 nm": 27, "700 to 1350 nm": 8.1}, "mean_interband_ε2_from_800_to_2500_nm": 26}, "ground_state": {"method": "r²SCAN", "program": "dft", "energy_above_hull_meV_per_atom": 14, "magnetic_order": "none"}, "notes_on_the_results": {"notes": ["The free electrons' plasma energy is 4.65 eV (4.5 across c and 5.0 along c). The plasmon is given for light polarised along c, where the crystal conducts best. That polarisation's ε₁ first rises through zero at 2.72 eV, but with an ε₂ of 5.2 that is too damped to count as a plasmon. The lowest zero that is sharp, or has little loss, is the plasmon at 11.51 eV.", "Up to 8 eV, the mean ε₂ of the transitions between bands has a local peak of 9.2 at 4.0 eV. For light polarised along c, the ε₂ of the transitions between bands is already over 1 at 0.3 eV, the lowest energy that is looked at, so no onset is given. A clear window, in which it stays under 1 just above the plasmon, is looked for only where the plasmon lies under 5 eV.", "At 633 nm, depending on the polarisation, it reflects 49% across c and 53% along c, a contrast of 4 points.", "The absorption of a small sphere of it in water has no strong, clear peak between 0.5 and 5 eV, but rises to 64 μm² per μm³ by 5 eV. The sphere's plasmon needs ε₁ near −3.5 and a small ε₂.", "From 5.13 eV to 6.01 eV, ε₁ is negative for one polarisation and positive for another, and that is the widest of several such stretches. But to count as hyperbolic it has to be larger in size than ε₂ in both, and no such range is 0.05 eV wide. Within that stretch it comes nearest at 5.84 eV, where ε is −1.5 + 6.4i across c and 0.75 + 6.7i along c."]}, "run_times": {"this_property": ["r²SCAN single point with independent-particle optics (8 atoms, 324 k-points, 162-point k-mesh for the optics, 138 bands, k·p interpolation between the k-points): 86 s on 4 vCPUs (AMD EPYC)."]}}